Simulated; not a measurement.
{"formula": "CoSe2", "space_group": "Pbca", "property": "the elastic constants, and the bulk, shear and Young's moduli, in HSE06", "method": {"name": "small strains in HSE06, starting from the crystal as relaxed in HSE06", "program": "dft", "run_in": "HSE06", "by_quantity": ["bulk modulus: HSE06, Hill's mean"], "in_general": "The crystal is relaxed in HSE06, with D3 dispersion if its ground state is in HSE06+D3 or has layers, chains or molecules, and strained slightly along each independent direction, in its magnetic order. Each cell's atoms are relaxed on a coarse k-mesh, and r²SCAN's change of stress on a fine one corrects for that, except in magnetic, correlated or nearly gapless insulators. The moduli are Hill's means at 0 K. The DFT code relaxes the crystal and each strained cell's atoms, and gives the stresses. Our own scripts combine them and fit the constants.", "caveats": ["Those differ slightly, which adds to the error of any difference between the runs, and can by itself fail a check."]}, "caution": "Some of these results are doubtful; see the notes after them.", "structure": {"cell": {"a": 5.773, "b": 5.788, "c": 6.371}, "sites": [["Co", "4a", 0, 0, 0], ["Se", "8c", 0.1187, 0.1207, 0.3952]], "relaxed_in": "HSE06", "starting_structure": "a measured one from the Crystallography Open Database"}, "values": {"bulk_modulus_in_HSE06_in_GPa": 65, "shear_modulus_in_HSE06_in_GPa": 53, "Young's_modulus_in_HSE06_in_GPa": 124}, "notes_on_the_results": {"notes": ["The DFT code strained the relaxed crystal in HSE06. Its largest moment is 1.17 μB. Its stresses are corrected for a coarse k-mesh by runs of r²SCAN. r²SCAN has next to no gap there, so that correction is rough.", "Elastic constants in GPa (atoms relaxed under strains of about 2%, x along a and y in the plane of a and b): C₁₁ = 196, C₁₂ = 34.8, C₁₃ = 47.6, C₂₂ = 218, C₂₃ = 28.1, C₃₃ = 57.1, C₄₄ = 48.5, C₅₅ = 55.2, C₆₆ = 71.3.", "A polycrystal, by Hill's mean: bulk modulus 64.9 GPa, shear modulus 52.5 GPa, Young's modulus 124 GPa, Poisson's ratio 0.18. The crystal is so anisotropic that the mean is only a rough guide, since Reuss's and Voigt's bounds put the bulk modulus between 52.9 and 76.9 GPa.", "With 36 k-points on the coarse mesh in place of 27, the bulk and shear moduli are 64.2 and 51.9 GPa, and single strains' stiffnesses move by up to 8%.", "Held at the hybrid's lattice and not its own, and with its atoms relaxed, r²SCAN gives a bulk modulus of 58.0 GPa and a shear modulus of 47.3 GPa."], "on_the_method": {"caveats": ["The DFT code strained the relaxed crystal in HSE06. Its largest moment is 1.17 μB. Its stresses are corrected for a coarse k-mesh by runs of r²SCAN.", "r²SCAN has next to no gap there, so that correction is rough.", "With 36 k-points on the coarse mesh in place of 27, the bulk and shear moduli are 64.2 and 51.9 GPa, and single strains' stiffnesses move by up to 8%."]}}, "run_times": {"this_calculation": ["r²SCAN relaxation in a fixed cell for the elastic constants, 7 runs (12 atoms, 900 k-points, spin-polarised): from 4.6 min (4 steps) to 18 min (5 steps) on 16 vCPUs, summing to 72 min.", "HSE06 relaxation in a fixed cell for the elastic constants, 7 runs (12 atoms, 3×3×3 k-mesh, spin-polarised): from 7.1 min (4 steps) to 38 min (5 steps) on 16 vCPUs, summing to 1.8 h.", "r²SCAN single point for the elastic constants, 13 runs (12 atoms, spin-polarised): from 9 s (3×3×3 k-mesh) to 14 s (36 k-points) on 4 vCPUs (AMD EPYC), summing to 2.5 min.", "r²SCAN single point for the elastic constants, 7 runs (12 atoms, 900 k-points, spin-polarised): 94 s to 5.1 min each on 16 vCPUs, summing to 17 min.", "HSE06 single point for the elastic constants, 6 runs (12 atoms, 36 k-points, spin-polarised): 3.1 to 3.6 min each on 16 vCPUs, summing to 21 min.", "Together these used 58 vCPU-hours."]}}